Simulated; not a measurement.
{"formula": "GaSb", "space_group": "P6_3mc", "property": "surface energy and band edges", "of": {"face": "(2 1 -3 0)", "termination": "GaSb, with GaSb at 0.47 Å beneath it as cut"}, "method": {"name": "r²SCAN+rVV10 on a slab, with HSE06 for the band edges that are marked so", "program": "dft", "known_error": "In our tests on ten faces, ionisation energies were on average 0.4 eV off in HSE06 and 0.8 in r²SCAN, and up to 1.1 and 1.7 too low (MgO), and seven faces' affinities 0.3 and 0.4 eV off on average, and up to 0.9 and 1.2; the surface energy is untested."}, "notes": ["The cut breaks 7.4 Ga–Sb (2.64 Å) bonds per nm², for the two new faces together.", "The slab is bare and stoichiometric. A learned potential (PET-OMat) chose its cut and starting positions, from which r²SCAN+rVV10 relaxed it, with its middle held. A reconstruction may have been missed.", "The remaining notes are on the crystal's structure and ground state.", "The ground state's two gaps alone don't show whether spin–orbit coupling has inverted the bands.", "With spin–orbit coupling a gap in r²SCAN+rVV10 is usually too narrow, unless the bands are inverted, so it needn't be nearer the real one than the gap without."], "caution": "Some of these results are doubtful; see the notes after them.", "values": {"surface_energy_J_per_m2": 0.62, "ionisation_energy_eV": 4.49, "electron_affinity_eV": 4.07, "ionisation_energy_hse06_eV": 4.62, "electron_affinity_hse06_eV": 3.88, "gap_at_face_eV": 0.42, "tensile_surface_stress_averaged_over_directions_N_per_m": 0.4, "outer_atoms_move_out_from_slab_middle_A": {"Ga": -0.6, "Sb": 0.23}}, "measured": ["Measured on GaSb (F-43m): electron affinity 4.1 eV.", "Measured on GaSb (zinc blende, F-43m): electron affinity 4.06 eV.", "Measured on GaSb (cubic, F-43m): electron affinity 4.06 eV (300 K).", "Measured on GaSb (F-43m): ionisation energy 4.8 eV (photoemission threshold).", "Measured on GaSb (F-43m): ionisation energy 4.76 eV."], "structure": {"cell": {"a": 4.301, "c": 7.094}, "sites": [["Ga", "2b", "1/3", "2/3", 0], ["Sb", "2b", "1/3", "2/3", 0.3737]], "relaxed_in": "r²SCAN+rVV10", "starting_structure": "a calculated one from the Materials Project", "slab": {"atoms": 48, "thickness_A": 16.9, "surface_cell": {"a": 7.09, "b": 11.38, "gamma": 90.0}}}, "ground_state": {"method": "r²SCAN+rVV10", "program": "dft", "energy_above_hull_meV_per_atom": 12, "magnetic_order": "none"}, "notes_on_the_results": {"notes": ["The values leave out spin–orbit coupling, which takes the crystal's gap from 0.42 to 0.19 eV, and can move both band edges. If it inverts the bands, the real face may have states that cross the gap.", "The remaining notes are on the crystal's structure and ground state.", "The crystal lies 12 meV per atom above another structure of this formula, one from the Materials Project in space group F-43m.", "In r²SCAN+rVV10, a gap as narrow as this crystal's is often half the real one, or less."]}, "run_times": {"this_property": ["The learned potential PET-OMat, first guess at the structure, which DFT may not use (4 atoms): 12 s on 4 vCPUs (AMD EPYC).", "The learned potential PET-OMat, screening and relaxations of candidate slabs, 3 runs (at most 128 atoms): from 29 s (1 face) to 1.7 min (12 faces) on 16 vCPUs, summing to 3.0 min.", "r²SCAN+rVV10 relaxation in a fixed cell, 6 runs (cell with vacuum, 4 steps): from 9 s (16 atoms, 24 k-points) to 75 s (48 atoms, 8 k-points) on 16 vCPUs, summing to 3.2 min.", "r²SCAN+rVV10 single point, 6 runs: from 12 s (4 atoms, 256 k-points) to 42 s (28 atoms, 9 k-points, cell with vacuum) on 4 vCPUs (Intel Xeon), summing to 2.5 min.", "r²SCAN+rVV10 single point, 6 runs (cell with vacuum): from 9 s (32 atoms, 6 k-points) to 59 s (48 atoms, 12 k-points) on 16 vCPUs, summing to 3.2 min.", "r²SCAN+rVV10 single point with band energies, 3 runs (cell with vacuum): from 23 s (24 atoms, 28 k-points, bands at 26 k-points) to 88 s (40 atoms, 16 k-points, bands at 16 k-points) on 16 vCPUs, summing to 2.7 min.", "r²SCAN+rVV10 single point with band energies (4 atoms, 196 k-points, bands at 1 k-point): 6 s on 4 vCPUs (Intel Xeon).", "HSE06 single point with band energies (4 atoms, 196 k-points, bands at 3 k-points): 17 s on 16 vCPUs (AMD EPYC).", "HSE06 single point, 3 runs (cell with vacuum): from 44 s (16 atoms, 12 k-points) to 3.1 min (32 atoms, 6 k-points) on 16 vCPUs (Intel Xeon), summing to 6.0 min.", "Together these used 5.1 vCPU-hours.", "These runs were for 3 cuts of its faces together."]}}